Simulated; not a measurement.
{"formula": "ScPt2", "space_group": "I4_1/amd", "property": "relaxed structure and formation energy", "method": {"name": "r²SCAN", "program": "our DFT code", "known_error": "On alloys and other crystals with few anions or none in our tests, it missed measured formation enthalpies by 0.05 eV per atom and volumes by 1.5% on average. Its competing phases and elements may have used any of our builds. Put on one zero, their energies agreed within 0.13 meV per atom in nine of ten, but about one magnetic run in fifty ended in another state."}, "notes": ["A learned potential took the relaxation's first steps, and DFT finished it. No distortion of lower symmetry was looked for, except any that an order of spins or orbitals brings, so the crystal may be unstable against one.", "The values with spin–orbit coupling rest on a further run, with no atom moved. All the others leave it out. In our tests on six compounds, our DFT code and VASP differed by 0.01 eV per atom on average in the coupling's effect on the formation energy.", "The hull is built from a list of measured and predicted phases of these elements, in the same method. Most of those were relaxed by a learned potential and then loosely by DFT, which in a few left the potential's cell as it was.", "In our tests the cohesive energies of 22 transition metals missed by 0.4 eV per atom on average, and a compound carries its elements' errors in proportion.", "The states at the Fermi level are averaged over about 0.1 eV.", "A label such as Pt1 counts that element's sites, in the structure's order.", "The formation energy is relative to hcp Sc (ferromagnetic in r²SCAN, unlike the real metal; the moments lower that metal by about 40 meV per Sc atom) and fcc Pt."], "structure": {"origin_choice": 2, "cell": {"a": 3.963, "c": 24.909}, "sites": [["Sc", "8e", 0, 0.25, 0.2982], ["Pt", "8e", 0, 0.25, 0.1242], ["Pt", "8e", 0, 0.25, 0.7912]], "relaxed_in": "r²SCAN", "before_relaxation": {"source": "a calculated one, made by putting other elements into a structure from the Materials Project or the Crystallography Open Database and relaxing it with the learned potential PET-OMat", "space_group": "I4_1/amd", "origin_choice": 2, "cell": {"a": 3.995, "c": 25.043}, "sites": [["Sc", "8e", 0, 0.25, 0.2986], ["Pt", "8e", 0, 0.25, 0.1243], ["Pt", "8e", 0, 0.25, 0.791]]}}, "values": {"formation_energy_eV_per_atom": -1.218, "energy_above_hull_meV_per_atom": 0, "cohesive_energy_eV_per_atom": 6.35, "band_gap_eV": 0.0, "states_at_fermi_level_per_eV_per_atom": 0.35, "unenhanced_sommerfeld_coefficient_mJ_per_K2_per_mol_of_atoms": 0.84, "density_g_per_cm3": 14.77, "volume_Å3_per_atom": 16.3, "magnetic_order": "none", "formation_energy_with_spin_orbit_eV_per_atom": -1.186, "band_gap_with_spin_orbit_eV": 0.0, "states_at_fermi_level_with_spin_orbit_per_eV_per_atom": 0.36, "dimensions_of_bonding": 3, "is_polar": false, "nearest_neighbours_Å": {"Sc–Pt": 2.74}, "neighbours": {"Sc": "10 Pt at 2.74 to 2.98 Å and 2 Sc at 3.11 Å [cuboctahedron]", "Pt1": "4 Sc (2 at 2.74 and 2 at 2.77 Å) and 8 Pt (4 at 2.80, 2 at 2.86 and 2 at 2.89 Å) [cuboctahedron]", "Pt2": "6 Sc (4 at 2.81 and 2 at 2.98 Å) and 6 Pt (2 at 2.85, 2 at 2.86 and 2 at 2.89 Å) [cuboctahedron]"}, "lowest_mixture_of_other_formulas": [{"formula": "ScPt3", "space_group": "Pm-3m", "share_of_atoms": 0.533, "formation_energy_eV_per_atom": -1.119, "structure_is_from": "the Materials Project"}, {"formula": "Sc3Pt4", "space_group": "R-3", "share_of_atoms": 0.467, "formation_energy_eV_per_atom": -1.272, "structure_is_by_analogy": true}], "energy_above_that_mixture_meV_per_atom": -27}, "measured": ["Measured on ScPt2 (Laves, Fd-3m): band gap 0 eV (a metal, no gap)."], "notes_on_the_results": {"notes": ["Another structure of this formula, one built by analogy with a form of YPt₂, in space group Fd-3m, lies 205 meV per atom above the crystal.", "The relaxed crystal is itself among the listed phases, one from Alexandria.", "No lower state came from starting with parallel spins."]}, "run_times": {"relaxation_and_ground_state": ["The learned potential PET-MAD, first guess at the structure, which DFT may not use (12 atoms): 13 s on 4 vCPUs (Intel Xeon).", "Our DFT code, r²SCAN single point, 5 runs (12 atoms): from 6 s (243 k-points, light settings) to 44 s (484 k-points) on 4 vCPUs, summing to 99 s.", "Our DFT code, r²SCAN relaxation (12 atoms, 200 k-points, 4 steps): 9 s on 16 vCPUs (AMD EPYC).", "Our DFT code, r²SCAN single point with band energies (12 atoms, 256 k-points, bands at 119 k-points): 29 s on 16 vCPUs (AMD EPYC).", "Our DFT code, r²SCAN single point with density of states (12 atoms, 144 k-points, 1,152-point k-mesh for the density of states): 10 s on 16 vCPUs (AMD EPYC).", "Our DFT code, r²SCAN+SOC single point with density of states (12 atoms, 144 k-points, 1,152-point k-mesh for the density of states): 33 s on 16 vCPUs (AMD EPYC).", "Together these used 29 vCPU-minutes."]}}